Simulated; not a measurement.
{"formula": "Nb4AlC3", "space_group": "P6_3/mmc", "property": "relaxed structure and ground state", "method": {"name": "LAK", "program": "VASP 6.6.1", "in_general": "The crystal is relaxed with density functional theory in VASP, a plane-wave PAW code, using LAK, a meta-GGA functional, with spin. DFT starts from a learned potential's guess (PET-MAD or PET-OMat) where that lies near the starting structure, and from the starting structure too where the guess goes far. A few collinear magnetic orders are tried wherever a moment survives, and the relaxation keeps the starting symmetry unless such an order lowers it. All this is at 0 K, for perfectly ordered crystals, without zero-point energy, spin–orbit coupling, a Hubbard U or long-range dispersion forces. VASP gives the energies, forces and stresses, and our own optimiser moves the atoms and the cell, with the stress corrected for the finite cutoff."}, "structure": {"cell": {"a": 3.162, "c": 24.477}, "sites": [["Nb", "4e", 0, 0, 0.1568], ["Nb", "4f", "1/3", "2/3", 0.055], ["Al", "2c", "1/3", "2/3", 0.25], ["C", "2a", 0, 0, 0], ["C", "4f", "1/3", "2/3", 0.6081]], "relaxed_in": "LAK", "starting_structure": "a calculated one from the Materials Project", "before_relaxation": {"space_group": "P6_3/mmc", "cell": {"a": 3.16, "c": 24.365}, "sites": [["Nb", "4e", 0, 0, 0.1572], ["Nb", "4f", "1/3", "2/3", 0.0552], ["Al", "2c", "1/3", "2/3", 0.25], ["C", "2a", 0, 0, 0], ["C", "4f", "1/3", "2/3", 0.6087]]}}, "values": {"volume_Å3_per_atom": 13.25, "density_g_per_cm3": 6.81, "formation_energy_eV_per_atom": -0.598, "band_gap_eV": 0.0, "magnetic_order": "none"}, "notes_on_the_results": {"notes": ["Relaxed Nb₄AlC₃: space group P6_3/mmc, 16 atoms in the primitive cell, 13.25 Å³ per atom, 6.81 g/cm³", "Neighbours: Nb1 has 3 C at 2.18 Å, 3 Al at 2.92 Å and 9 Nb (3 at 3.09 and 6 at 3.16 Å). Nb2 has 6 C (3 at 2.24 and 3 at 2.27 Å) and 12 Nb (3 at 3.09, 6 at 3.16 and 3 at 3.25 Å) [NbC₆ octahedron]. Al has 6 Nb at 2.92 Å and 6 Al at 3.16 Å [anticuboctahedron]. C1 has 6 Nb at 2.27 Å. C2 has 6 Nb (3 at 2.18 and 3 at 2.24 Å).", "Formation energy: −0.598 eV per atom, from bcc Nb (space group Im-3m), fcc Al (space group Fm-3m) and graphite (space group P6_3/mmc).", "Magnetism: no moments. No lower state came from starting with parallel spins.", "Band gap (LAK): none, so it is a metal. The density of states at the Fermi level, averaged over about 0.1 eV, is 0.30 per eV per atom."]}, "run_times": {"this_calculation": ["VASP, LAK single point, 4 runs (16 atoms): from 4.9 min (36 k-points, spin-polarised, light settings) to 14 min (338 k-points) on 4 vCPUs, summing to 36 min.", "The learned potential PET-OMat, finite-difference Hessian to precondition DFT's relaxation, 2 runs (16 atoms): 10 to 11 s each on 4 vCPUs (AMD EPYC).", "VASP, LAK relaxation, 2 runs (16 atoms): 10 min (338 k-points, 3 steps) and 26 min (200 k-points, 4 steps) on 16 vCPUs (AMD EPYC).", "VASP, LAK single point with band energies (16 atoms, 294 k-points, bands at 90 k-points): 12 min on 16 vCPUs (AMD EPYC).", "Together these used 15 vCPU-hours."]}}